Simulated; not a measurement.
{"formula": "La2Ga2Al", "space_group": "C2/m", "property": "magnetic moments under pressure", "method": {"name": "r²SCAN, from cells of slightly less and more volume with the shape and atoms relaxed, at 0 K", "program": "dft", "known_error": "In our tests of r²SCAN on three strongly magnetic metals, the net moment's fall with pressure was within 12% of the measured one in two of them, but three times too small in YFe₂, and in 29 crystals whose d ln m/d ln V was 1 or more, another meta-GGA found no magnetic order in half, and typically differed by a factor of two in the rest."}, "notes": ["The remaining notes are on the crystal's structure and ground state.", "r²SCAN can give a metal moments that are too large, or that the real one lacks, and can choose the wrong order."], "structure": {"cell": {"a": 11.643, "b": 4.5, "c": 10.906, "beta": 118.04}, "sites": [["La", "4i", 0.0002, 0, 0.1682], ["La", "4i", 0.1852, 0, 0.6006], ["Ga", "4i", 0.343, 0, 0.9373], ["Ga", "4i", 0.4864, 0, 0.6148], ["Al", "4i", 0.2892, 0, 0.1537]], "relaxed_in": "r²SCAN", "starting_structure": "a calculated one from the Alexandria database"}, "values": {"log_moment_slope_with_log_volume": 0.22, "hydrostatic_bulk_modulus_GPa": 55.6}, "ground_state": {"method": "r²SCAN", "program": "dft", "energy_above_hull_meV_per_atom": 27, "magnetic_order": "antiferromagnetic"}, "notes_on_the_results": {"notes": ["With 2% less and more volume (steps of 0.02 in ln V), and the shape and atoms relaxed, in the same magnetic order, the pressure changes by +1.14 and −1.08 GPa, which is a bulk modulus of 55.6 GPa. Each 1% of volume changes a by 0.60%, b by 0.09% and c by 0.24%, and the angles too.", "The integral of the spin density's size, which is 0.16 μB per atom, changes by −0.23% when squeezed and by +0.65% when stretched, so d ln m/d ln V is 0.22."]}, "run_times": {"this_property": ["r²SCAN relaxation in a fixed cell, 9 runs (20 atoms, 225 k-points, spin-polarised): from 82 s (2 steps) to 3.0 min (5 steps) on 16 vCPUs (AMD EPYC), summing to 20 min."]}}